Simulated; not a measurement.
{"step": "SiN(CH3)2* → N(CH3)2* + Si*", "face": "Mo(110)", "about": "Part of a network of reactions for the thermal atomic layer deposition of Mo on itself. The slab was cut from the crystal at rev-vdW-DF2's lattice (a = 3.149 Å), and is 6.7 Å thick, with its lowest 50% of atoms held. In rev-vdW-DF2's tests of this slab with Cl, CO and an adatom, a finer k-mesh than the energies' moved an energy of adsorption by up to 0.03 eV (1.5%), a wider cell (where the site was the same) by 0.02 eV (0.8%), and more held layers by 0.02 eV (0.9%), where the percentages are of those energies' mean size. ", "method": "Plane-wave PAW DFT in our DFT code. rev-vdW-DF2 made the structures and vibrations, from starts that learned potentials proposed, and r²SCAN+rVV10, optB88-vdW and RPBE are single points on those structures. optB88-vdW is close kin to rev-vdW-DF2, so their agreement shows little, and RPBE has no dispersion, so it binds large fragments too weakly. A star marks what is adsorbed. Each fragment is alone in its cell on a clean face, where a film that grows is crowded and rough. Energies are electronic, with no zero-point energy unless they say so. The slab is Mo64, with its lowest 32 atoms held, in a cell of 1.12 nm² by 25 Å, with a dipole correction. Its k-mesh is 2×2 shifted for structures and 3×3 for energies, which are extrapolated from a Gaussian smearing of 0.2 eV. Each energy had a search for lower electronic states. rev-vdW-DF2's also tested for a magnet, and the other methods have spin only where it found one. Wavenumbers are with the slab held still, so by the reduced mass the stretch of a bond to one of its atoms is too low, by up to about half where that atom is much the lighter. Reactants and products are each at their lowest found, and apart, from runs that aren't among those timed here. Atoms count as bonded within 1.22 times the sum of their covalent radii plus 0.1 Å, and hollows of different stacking aren't told apart.", "search": "The learned potential PET-MAD began 18 scans and 40 guesses with the bonds half made, and refined the lowest, which it also tried at 24 other places. Another learned potential climbed from 32 copies of the lowest tops. DFT tried 2 of the lowest paths, and a lower one may exist. Moves between sites and conformers are taken to be faster than the step. One calculator jumped between all these structures, which is the likely cause of any warning on its trajectory's energy.", "known_errors": ["Against 15 barriers of small molecules on Ru, Rh, Ir and NiAl, derived from measurements (three are those of functionals that match molecular beams, one of them RPBE), the mean absolute error was 0.41 eV (46% of the mean size) in rev-vdW-DF2, 0.50 (55%) in r²SCAN+rVV10, 0.35 (39%) in optB88-vdW and 0.16 (18%) in RPBE. On average rev-vdW-DF2 put the 7 from the gas 0.56 eV (77%) too low, the 5 splittings on the surface 0.29 eV (31%) too low and the 3 recombinations 0.28 eV (22%) too high. In rev-vdW-DF2, 29 differences between them of over 0.2 eV (0.87 on average) were 58% off, and 86% had the right sign. So rev-vdW-DF2 missed our pass mark (0.2 eV and 25%, with differences under 50% off and 85% right in sign). RPBE met it. Trends between faces are barely tested. No measured case had a halogen, a precursor or a large ligand, or was on Mo or a silicide.", "A random 162 steps were searched again on PET-MAD alone, about three times as hard and from another seed. In rev-vdW-DF2 its top was over 0.1 eV lower (about 14% of a typical barrier) in 24, and that much higher in 11. Only 10 of the lower ones were converged saddles that lead to the products, and those were at most 0.5 eV lower.", "As a test of the program alone, VASP made r²SCAN+rVV10 single points on the same structures for 1099 steps of smaller fragments without spin. Its barriers differed from our DFT code's by a mean 0.004 eV (0.6% of their mean size), and by at most 0.03."], "outcome": "The top is a saddle that was converged on DFT's forces, with a negative curvature along its mode. DFT relaxations from its two sides gave the structures before and after it. Those could stop at 0.05 eV/Å, so either may be a shelf and no true minimum.", "top_above_the_reactants_eV": {"rev-vdW-DF2": 0.52, "r²SCAN+rVV10": 0.65, "optB88-vdW": 0.53, "RPBE": 0.99, "range": "0.47 eV, 70% of their mean size (0.13 eV without RPBE)"}, "reaction_energy_eV": {"rev-vdW-DF2": -0.35, "r²SCAN+rVV10": -0.35, "optB88-vdW": -0.34, "RPBE": 0.21, "range": "0.56 eV, 179% of their mean size (0.01 eV without RPBE)", "signs": "differ, but only by RPBE's"}, "rates": {"about": "By transition-state theory, at kT/h over the highest in free energy of the top and the two sides, with no tunnelling, diffusion or count of equivalent paths. Where two fragments meet, a constant is per site, and is to be multiplied by both coverages. The adsorbate's atoms vibrate harmonically on a rigid slab, with imaginary modes and those under 50 cm⁻¹ raised to that, which understates the entropy of what is loosely bound.", "°C": [200, 300, 400], "forward": {"rev-vdW-DF2_zero_point_change_to_the_top_eV": -0.06, "rev-vdW-DF2_prefactor_over_the_top_at_300_°C_per_s": "8.2e+11", "log10_rate_constant_per_s": {"rev-vdW-DF2": [6.9, 7.8, 8.4], "r²SCAN+rVV10": [5.6, 6.7, 7.5], "optB88-vdW": [6.8, 7.7, 8.4], "RPBE": [1.9, 3.7, 4.9], "range": [5.0, 4.1, 3.5], "range_without_RPBE": [1.3, 1.1, 0.9]}}, "backward": {"rev-vdW-DF2_zero_point_change_to_the_top_eV": -0.01, "rev-vdW-DF2_prefactor_over_the_top_at_300_°C_per_s": "1.5e+13", "log10_rate_constant_per_s": {"rev-vdW-DF2": [3.9, 5.6, 6.7], "r²SCAN+rVV10": [2.6, 4.5, 5.8], "optB88-vdW": [4.0, 5.6, 6.8], "RPBE": [4.9, 6.4, 7.4], "range": [2.3, 1.9, 1.6], "range_without_RPBE": [1.4, 1.1, 1.0]}}}, "in_rev-vdW-DF2": {"apart": {"SiN(CH3)2*": "Si to 4 Mo", "N(CH3)2*": "N to 2 Mo", "Si*": "Si to 4 Mo"}, "along_the_path": {"before": {"eV_against_the_top_on_the_structures_mesh": -0.45, "parting_N5–Si10_Å": 1.85, "bonded": "N to 1 Mo; Si to 4 Mo"}, "top": {"eV_against_the_top_on_the_structures_mesh": 0.0, "parting_N5–Si10_Å": 2.56, "bonded": "N to 1 Mo; Si to 4 Mo"}, "after": {"eV_against_the_top_on_the_structures_mesh": -0.94, "parting_N5–Si10_Å": 3.61, "bonded": "N to 2 Mo; Si to 4 Mo"}}, "at_the_top": {"bonds_to_the_slab_Å": {"N5–Mo(s)": [2.07], "Si10–Mo(s)": [2.46, 2.46, 2.75, 2.88]}, "own_bonds_Å": {"C1–N5": 1.46, "N5–C6": 1.46}, "bader_charge_e": -0.54, "bader_charges_e": {"C1": 0.31, "N5": -1.06, "C6": 0.31, "Si10": -0.13}, "work_function_eV": {"clean": 4.84, "with_it": 4.36}, "d_band_centre_of_the_bonded_atoms_when_clean_eV": -0.21, "largest_move_of_a_slab_atom_Å": 0.23, "wavenumbers_cm-1": "175i 47 85 109 174 203 239 258 267 283 307 511 902 1001 1044 1082 1113 1180 1363 1380 1391 1411 1412 1429 2848 2850 2909 2913 2954 2955", "structure_Å": "C1 0.00 0.00 3.05; H2 -0.88 -0.48 2.59; H3 0.81 -0.75 3.12; H4 -0.27 0.30 4.08; N5 0.43 1.16 2.27; C6 1.37 1.95 3.05; H7 2.36 1.45 3.12; H8 1.00 2.11 4.08; H9 1.53 2.94 2.58; Si10 -1.63 2.61 1.84; Mo(s) 0.19 1.32 0.22; Mo(s) -2.59 1.27 0.01; Mo(s) -3.47 3.91 0.04; Mo(s) -0.69 3.96 0.01"}}, "run_times": ["a search for a fragment's poses with the learned potential PET-MAD (74 atoms): 360 s on 16 vCPUs (AMD EPYC).", "a search for a step's saddles with the learned potential PET-MAD (74 atoms): 389 s on 16 vCPUs (AMD EPYC).", "rev-vdW-DF2 search for a saddle and its ends in our DFT code, with the learned potential PET-MAD choosing the steps (74 atoms): 733 s on 16 vCPUs (AMD EPYC).", "rev-vdW-DF2 relaxation of a slab in our DFT code (64 atoms): 29 s on 16 vCPUs (AMD EPYC).", "rev-vdW-DF2 single point on a slab in our DFT code, with a search for lower electronic states, 3 runs (64 to 74 atoms): 20 to 439 s each on 16 vCPUs (AMD EPYC).", "r²SCAN+rVV10 single point on a slab in our DFT code, with a search for lower electronic states, 2 runs (64 to 74 atoms): 166 to 241 s each on 16 vCPUs (AMD EPYC).", "optB88-vdW single point on a slab in our DFT code, with a search for lower electronic states, 2 runs (64 to 74 atoms): 41 to 68 s each on 16 vCPUs (AMD EPYC).", "RPBE single point on a slab in our DFT code, with a search for lower electronic states, 2 runs (64 to 74 atoms): 45 to 55 s each on 16 vCPUs (AMD EPYC).", "searches for saddles and their ends with a learned potential, and not DFT (74 atoms): 7 s on one shared H100.", "rev-vdW-DF2 force constants of an adsorbate by finite differences in our DFT code, 2 runs (74 atoms): 666 to 676 s each on 16 vCPUs (AMD EPYC)."]}